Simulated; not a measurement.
{"formula": "SrTiOsO6", "space_group": "C2", "property": "band gap", "method": {"name": "HSE06, without phonons or spin–orbit coupling", "program": "dft", "known_error": "In our one test on a magnet of a 4d or 5d metal HSE06's gap was about 2 eV wider than the measured one, and in 44 magnetic insulators of 3d metals it missed by 0.7 eV on average."}, "notes": ["HSE06's band edges were sought on its k-mesh, at points where the ground state's bands lie at or near their edges, and where its own levels pointed to a narrower gap. So a place that symmetry doesn't fix is usually taken from those bands, and is only rough.", "Spin–orbit coupling, which is left out, may change this gap.", "An atomic sphere holds only a third to three quarters of a 4d or 5d ion's spin.", "Coordinates of k are in the reciprocal axes of the conventional cell.", "The remaining notes are on the crystal's structure and ground state.", "The magnetic orders were compared without spin–orbit coupling, which is strong on Os, and can change which is lowest.", "r²SCAN can choose the wrong magnetic order, or give one to a crystal that really has none."], "caution": "The crystal's structure or ground state is in some doubt; see the notes after the results.", "structure": {"cell": {"a": 11.847, "b": 8.96, "c": 5.173, "beta": 115.54}, "sites": [["Sr", "2a", 0, 0, 0], ["Sr", "2b", 0, 0.487, 0.5], ["Ti", "4c", 0.2307, 0.8296, 0.7147], ["Os", "4c", 0.2488, 0.1627, 0.764], ["O", "4c", 0.1443, 0.9991, 0.5217], ["O", "4c", 0.1473, 0.6796, 0.4552], ["O", "4c", 0.1489, 0.8114, 0.9619], ["O", "4c", 0.1498, 0.1898, 0.9522], ["O", "4c", 0.1506, 0.5044, 0.042], ["O", "4c", 0.1552, 0.3029, 0.4683]], "relaxed_in": "r²SCAN", "starting_structure": "a calculated one, made by putting other elements into a structure from the Materials Project or the Crystallography Open Database and relaxing it with the learned potential PET-OMat"}, "values": {"band_gap_eV": 1.89, "gap_type": "indirect, but nearly direct", "valence_top_at": "near k = (0.48, 0.4, −0.13)", "conduction_bottom_at": "zone-boundary point k = (0, 0, 0.5)", "least_direct_gap_eV": 1.92, "least_direct_gap_at": "zone-boundary point k = (0, 0, 0.5)", "band_gap_with_spin_orbit_eV": null, "sizes_of_the_largest_moments_within_atomic_spheres_μB": {"Os": 0.85}}, "ground_state": {"method": "r²SCAN", "program": "dft", "energy_above_hull_meV_per_atom": 24, "band_gap_eV": 0.67, "band_gap_with_spin_orbit_eV": 0.61, "magnetic_order": "antiferromagnetic"}, "notes_on_the_results": {"notes": ["HSE06 with spin–orbit coupling isn't set up here for magnets. The change that the coupling makes in r²SCAN would leave a gap of 1.84 eV, but what it does to this partly filled shell there needn't hold in HSE06.", "The remaining notes are on the crystal's structure and ground state.", "The crystal's relaxation began in space group P312 with 9 atoms in the primitive cell, and didn't keep that symmetry.", "Against the structure on which the magnetic orders were first compared, the lowest one's relaxation shifts atoms by up to 0.22 Å."]}, "run_times": {"this_property": ["HSE06 single point with band energies (18 atoms, 36 k-points, bands at 6 k-points, spin-polarised): 1.9 min on 16 vCPUs (Intel Xeon).", "PBEsol+U single point (18 atoms, 12 k-points, spin-polarised): 39 s on 4 vCPUs (Intel Xeon).", "PBEsol+U single point (18 atoms, 12 k-points, spin-polarised): 17 s on 16 vCPUs (Intel Xeon).", "PBEsol+U search for the lowest filling of the orbitals (18 atoms, 12 k-points, spin-polarised, light settings): 37 s on 4 vCPUs (Intel Xeon).", "HSE06 single point with band energies (18 atoms, 36 k-points, bands at 9 k-points, spin-polarised): 11 min on 16 vCPUs (Intel Xeon).", "Together these used 3.7 vCPU-hours."]}}